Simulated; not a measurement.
{"formula": "LiPdF6", "space_group": "R-3", "property": "magnetocrystalline anisotropy and orbital moments", "method": {"name": "r²SCAN with spin–orbit coupling, by second variation with a local stand-in for r²SCAN's exchange–correlation kernel in the spins' response", "program": "dft", "known_error": "On 20 ferromagnetic metals in our tests, given their measured structures and orders, it had the measured easy direction for 15 and the anisotropy constant within a factor of two for 10, but another order can reverse its sign."}, "notes": ["These values belong to the calculated collinear order, which may well not be the real one, and another order would have others.", "The finest k-mesh has 3,456 points, with 62 empty bands and a smearing of 0.1 eV.", "The remaining notes are on the crystal's structure and ground state.", "Without a U, r²SCAN can turn an insulating oxide or halide with moments into a metal.", "r²SCAN can give a metal moments that are too large, or that the real one lacks, and can choose the wrong order."], "caution": "The crystal's structure or ground state is in some doubt; see the notes after the results.", "structure": {"cell": {"a": 4.908, "c": 13.351}, "sites": [["Li", "3a", 0, 0, 0], ["Pd", "3b", 0, 0, 0.5], ["F", "18f", 0.0139, 0.3611, 0.2479]], "relaxed_in": "r²SCAN", "starting_structure": "a calculated one, made by putting other elements into a structure from the Materials Project or the Crystallography Open Database and relaxing it with the learned potential PET-OMat"}, "values": {"anisotropy_constant_MJ_per_m3": null}, "ground_state": {"method": "r²SCAN", "program": "dft", "energy_above_hull_meV_per_atom": 0, "magnetic_order": "ferromagnetic"}, "notes_on_the_results": {"notes": ["None of the figures below is given as a value, since it is an oxide or a halide that comes out as a metal, which is often false and then spoils the anisotropy.", "Spin–orbit coupling is added to the collinear state by second variation. In r²SCAN the spin moments within atomic spheres are Pd 0.34, F 0.10 μB. The net spin moment gives μ₀M = 0.13 T.", "The spins come out lying in the plane at right angles to c. Along c they cost 1.61 meV per magnetic atom more, so K = −2.77 MJ/m³, to within about 1.07 from the k-points and their smearing.", "Orbital moments within atomic spheres, in second variation, with the spins along c and then along a, and positive where parallel to the atom's spin: Pd 0.070 and 0.120; F 0.010 and 0.013 μB.", "The remaining notes are on the crystal's structure and ground state.", "The Pd ions lie on a symmetry axis and, by a rough count from the net moment, may have their d level partly filled. Uniform strains that split it led to no clearly lower state, but no run started from a Jahn–Teller distortion that alternates from ion to ion. So r²SCAN could have missed a gap that needs such a distortion, or an order of the orbitals or charges."]}, "run_times": {"this_property": ["r²SCAN single point with force-theorem magnetic anisotropy, 2 runs (8 atoms, 432 k-points, spin-polarised): 21 s and 60 s (3,456-point k-mesh for the non-self-consistent bands) on 16 vCPUs (Intel Xeon).", "pymatgen, Ewald sums of magnetic dipoles: 1 s on 4 vCPUs (AMD EPYC).", "Together these used 22 vCPU-minutes."]}}